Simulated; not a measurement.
{"formula": "AgC12N2H8Cl", "space_group": "C2", "property": "relaxed structure and formation energy", "method": {"name": "r²SCAN+rVV10", "program": "dft", "known_error": "On molecular and organic crystals with hydrogen in our tests, none with a Hubbard U, it put 14 formation energies 0.1 eV per atom below their measured enthalpies, and made volumes 5% too small, on average. Its competing phases and elements may have used any of our builds. Put on one zero, their energies agreed within 0.13 meV per atom in nine of ten, but about one magnetic run in fifty ended in another state."}, "notes": ["The hull is built from a list of measured and predicted phases of these elements, in the same method. Most of those were relaxed by a learned potential and then loosely by DFT, which in a few left the potential's cell as it was.", "In our tests the cohesive energies of 22 transition metals missed by 0.4 eV per atom on average, and a compound carries its elements' errors in proportion.", "The formation energy leaves out zero-point energy, which matters with so much hydrogen.", "An organic compound can lie far above the hull and still keep, since its bonds change only over high barriers.", "A label such as C1 counts that element's sites, in the structure's order.", "The formation energy is relative to fcc Ag, graphite, N₂ molecules, H₂ molecules and Cl₂ molecules.", "Our list of phases has no other structure of this formula, so none was compared.", "r²SCAN+rVV10 puts Cu's and Ag's filled d levels too high, so such a compound's gap is typically 0.6 to 1.1 eV too narrow, and can close."], "structure": {"cell": {"a": 12.136, "b": 10.078, "c": 4.309, "beta": 108.64}, "sites": [["Ag", "2a", 0, 0.0021, 0], ["C", "4c", 0.0444, 0.4481, 0.9359], ["C", "4c", 0.0478, 0.6923, 0.9346], ["C", "4c", 0.093, 0.5696, 0.8697], ["C", "4c", 0.1775, 0.8098, 0.7527], ["C", "4c", 0.1861, 0.5736, 0.7424], ["C", "4c", 0.2284, 0.6941, 0.6807], ["N", "4c", 0.0918, 0.8095, 0.8802], ["H", "4c", 0.0784, 0.355, 0.8783], ["H", "4c", 0.2078, 0.9071, 0.7074], ["H", "4c", 0.1999, 0.1998, 0.4181], ["H", "4c", 0.2235, 0.4812, 0.6939], ["Cl", "2b", 0, 0.1342, 0.5]], "relaxed_in": "r²SCAN+rVV10", "before_relaxation": {"source": "a measured one from the Crystallography Open Database", "space_group": "C2", "cell": {"a": 12.566, "b": 10.235, "c": 4.279, "beta": 104.92}, "sites": [["Ag", "2a", 0, 0, 0], ["C", "4c", 0.0437, 0.4509, 0.933], ["C", "4c", 0.0469, 0.6895, 0.936], ["C", "4c", 0.092, 0.5714, 0.868], ["C", "4c", 0.1763, 0.8077, 0.753], ["C", "4c", 0.1836, 0.5759, 0.74], ["C", "4c", 0.2265, 0.6941, 0.682], ["N", "4c", 0.0907, 0.8077, 0.88], ["H", "4c", 0.0723, 0.372, 0.8839], ["H", "4c", 0.2045, 0.8877, 0.7093], ["H", "4c", 0.2125, 0.1982, 0.4036], ["H", "4c", 0.2156, 0.4986, 0.6951], ["Cl", "2b", 0, 0.1329, 0.5]]}}, "values": {"formation_energy_eV_per_atom": -0.03, "energy_above_hull_meV_per_atom": 221, "cohesive_energy_eV_per_atom": 5.25, "band_gap_eV": 1.56, "gap_is_direct": false, "least_direct_gap_eV": 1.61, "density_g_per_cm3": 2.15, "volume_Å3_per_atom": 10.4, "magnetic_order": "none", "dimensions_of_bonding": 1, "is_polar": true, "nearest_neighbours_Å": {"C–H": 1.09, "C–N": 1.32, "C–C": 1.36, "Ag–N": 2.38, "Ag–Cl": 2.53}, "neighbours": {"Ag": "2 N at 2.38 Å and 2 Cl at 2.53 Å [AgN₂Cl₂, with angles of 70, 97, 117 and 138°]", "C1, C5 and C6": "1 H at 1.09 Å and 2 C at 1.36 to 1.43 Å (C–C–C 118 to 121°)", "C2": "1 N at 1.35 Å and 2 C at 1.42 and 1.44 Å", "C3": "3 C (1 at 1.41, 1 at 1.42 and 1 at 1.43 Å)", "C4": "1 H at 1.09 Å, 1 N at 1.32 Å and 1 C at 1.40 Å (N–C–C 123°)", "N": "2 C at 1.32 and 1.35 Å (119° apart) and 1 Ag at 2.38 Å", "H1, H2, H3 and H4": "1 C at 1.09 Å", "Cl": "2 Ag at 2.53 Å (117° apart)"}, "lowest_mixture_of_other_formulas": [{"formula": "C", "share_of_atoms": 0.49}, {"formula": "NH4Cl", "space_group": "P-43m", "share_of_atoms": 0.25, "formation_energy_eV_per_atom": -0.706, "structure_is_from": "the Materials Project"}, {"formula": "NH3", "space_group": "P2_13", "share_of_atoms": 0.167, "formation_energy_eV_per_atom": -0.365, "structure_is_from": "the Materials Project"}, {"formula": "CH4", "space_group": "I-43m", "share_of_atoms": 0.052, "formation_energy_eV_per_atom": -0.258, "structure_is_from": "the Materials Project"}, {"formula": "Ag", "share_of_atoms": 0.042}], "energy_above_that_mixture_meV_per_atom": 221}, "measured": ["Measured at 296 K: a = 12.566 Å, b = 10.235 Å, c = 4.279 Å and β = 104.92° (Odoko et al., Acta Crystallographica E, 2004; COD 2204258). The relaxed volume is 6.1% smaller. In the measured cell, the relaxed fractional coordinates put every atom but H within 0.04 Å of its measured place, and every H within 0.21 Å. A measured place of H is often rough, above all where it was found with X-rays, which hardly see H and put it too near the atom that it is bonded to.", "Measured: volume 11.08 Å³/atom (296 K, diffraction)."], "notes_on_the_results": {"notes": ["DFT reaches this structure both by itself and after a learned potential has taken the relaxation's first steps. No distortion of lower symmetry was looked for, except any that an order of spins or orbitals brings, so the crystal may be unstable against one.", "Its volume ends 6% smaller than in the measured structure from which it began. The calculation leaves out thermal and zero-point expansion.", "Through its 2 N and 2 Cl, Ag shares corners with 2 Ag (Ag–Cl–Ag 117°). That count leaves out C.", "The strongest bonds, judged by their lengths, form chains, and the shortest contact between those is H–H at 2.27 Å. Between atoms other than H it is C–C at 3.50 Å.", "No moments survive from a start with parallel spins.", "The band gap is indirect, from the zone-boundary point k = (1, 0, 0) to Γ. The least direct gap lies at Γ. Here k is in the reciprocal axes of the conventional cell."]}, "run_times": {"relaxation_and_ground_state": ["The learned potential PET-MAD, first guess at the structure, which DFT may not use (24 atoms): 19 s on 4 vCPUs (AMD EPYC).", "r²SCAN+rVV10 single point, 2 runs (24 atoms, 36 k-points, spin-polarised): 9 to 10 s each on 16 vCPUs (AMD EPYC).", "r²SCAN+rVV10 relaxation, 5 runs (24 atoms): from 8 s (36 k-points, 2 steps) to 21 s (36 k-points, 12 steps) on 16 vCPUs (AMD EPYC), summing to 62 s.", "r²SCAN+rVV10 single point with band energies, 2 runs (24 atoms, 36 k-points): 8 s (bands at 34 k-points) and 11 s (bands at 91 k-points) on 16 vCPUs (AMD EPYC).", "Together these used 28 vCPU-minutes."]}}